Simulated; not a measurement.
{"formula": "LaMg4Zn", "space_group": "P-62m", "property": "optical response and colour of a metal", "method": {"name": "r²SCAN", "program": "dft", "known_error": "In our tests on 21 metals, its reflectance near 633 nm missed the measured one by 4 percentage points in the median, but by 19 to 28 in copper, TiN and AuAl₂, and in an earlier test by 38 in VN."}, "notes": ["The spectrum is that of independent particles, without local fields or spin–orbit coupling. The free electrons' damping isn't calculated, but taken as 0.1 eV. The transitions between bands are smeared by 0.1 eV, and their lifetimes, which would smooth peaks and dips, are left out.", "A reflectance is a flat surface's at normal incidence, and the colour is that of its mirror reflection in daylight. They and ε are means over polarisations. The film is free-standing and has that mean ε, and the sunlight is AM1.5G. The sphere is far smaller than the wavelength, and a value for a range is a mean over photon energy.", "r²SCAN misplaces the f levels of La, so the transitions from or to them are unreliable.", "The lowest plasmon is taken as the first energy at which ε₁ rises through zero with an ε₂ under 2, or under 5 if that zero is sharp. The strongest peak of energy loss can lie far higher. Over 8 eV ε₁ often grazes zero, so the plasmon can be many eV wide, and another zero could have counted. Its energy hasn't been tested against measurement."], "caution": "The crystal's structure or ground state is in some doubt; see the notes after the results.", "structure": {"cell": {"a": 10.342, "c": 4.647}, "sites": [["La", "3f", 0.4026, 0, 0], ["Mg", "3f", 0.7405, 0, 0], ["Mg", "3g", 0.1674, 0, 0.5], ["Mg", "6k", 0.1819, 0.7033, 0.5], ["Zn", "1a", 0, 0, 0], ["Zn", "2c", "1/3", "2/3", 0]], "relaxed_in": "r²SCAN", "starting_structure": "a guess, made by putting other elements into another crystal's structure, and relaxing or resizing it with learned potentials"}, "values": {"unscreened_plasma_energy_of_free_electrons_eV": 3.0, "least_unscreened_plasma_energy_over_polarisations_eV": 2.08, "polarisation_of_plasmon_and_onset": "along c", "lowest_plasmon_eV": 11.16, "interband_onset_eV": null, "reflectance_percent": {"450 nm": 63, "550 nm": 68, "633 nm": 68, "650 nm": 69}, "permittivity_at_633_nm": {"ε1": -13, "ε2": 21}, "interband_ε2": {"0.5 eV": 91, "0.75 eV": 70, "1 eV": 52, "1.25 eV": 39, "1.5 eV": 31, "2 eV": 20, "3 eV": 8.5, "5 eV": 3.6}, "plasmonic_quality_−ε1/ε2_at_633_nm": 0.63, "colour_CIELAB": {"L*": 86, "a*": -2, "b*": 4, "C*": 4}, "sunlight_absorbed_by_an_opaque_piece_percent": 32, "daylight_through_a_10_nm_film_percent": 23, "width_of_hyperbolic_range_eV": 0.0, "absorption_of_a_small_sphere_in_water_um2_per_um3": {"400 to 700 nm": 19, "700 to 1350 nm": 4.0}, "mean_interband_ε2_from_800_to_2500_nm": 54}, "ground_state": {"method": "r²SCAN", "program": "dft", "energy_above_hull_meV_per_atom": 2, "magnetic_order": "none"}, "notes_on_the_results": {"notes": ["The free electrons' plasma energy is 3.00 eV (2.1 across c and 4.3 along c). The plasmon is given for light polarised along c, where the crystal conducts best. With the transitions between bands, the lowest plasmon lies at 11.16 eV, where that polarisation's ε₁ rises through zero and ε₂, with the free electrons' part, is 0.18.", "For light polarised along c, the ε₂ of the transitions between bands is already over 1 at 0.3 eV, the lowest energy that is looked at, so no onset is given. A clear window, in which it stays under 1 just above the plasmon, is looked for only where the plasmon lies under 5 eV.", "The absorption of a small sphere of it in water has no strong, clear peak between 0.5 and 5 eV, but rises to 128 μm² per μm³ by 5 eV. The sphere's plasmon needs ε₁ near −3.5 and a small ε₂.", "From 0.3 eV, the lowest energy that is looked at, to 0.73 eV, ε₁ is negative for one polarisation and positive for another. But to count as hyperbolic it has to be larger in size than ε₂ in both, and no such range is 0.05 eV wide. Within that stretch it comes nearest at 0.40 eV, where ε is 35 + 112i across c and −86 + 98i along c.", "The remaining notes are on the crystal's structure and ground state.", "Learned potentials relaxed some other structures of this formula and put them higher, and DFT didn't calculate them, so one may still be lower."]}, "run_times": {"this_property": ["r²SCAN single point with independent-particle optics (18 atoms, 250 k-points, 252 bands, k·p interpolation between the k-points): 5.1 min on 4 vCPUs (AMD EPYC)."]}}